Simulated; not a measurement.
{"formula": "LaY3(BO3)4", "space_group": "R32", "property": "dielectric response", "method": {"name": "r²SCAN perturbation theory, at 0 K", "program": "dft", "known_error": "In our tests against measurements, in r²SCAN, electronic permittivities of main-group and closed-shell compounds were typically 4% too high (65 crystals)."}, "notes": ["The indices and the reflectance, at normal incidence, hold well below the gap and above the vibrations, and the polarisability is by Clausius and Mossotti's relation. A single permittivity is a mean over directions, and the single index and the reflectance follow from the mean electronic permittivity. The principal indices are listed lowest first, and the birefringence is their spread.", "Tensors have x along a and y in the plane of a and b, and a Born tensor is that of the atom at its site's listed position, with a row for each direction of the field. An element's sites are numbered in the structure's order.", "The listed frequencies are harmonic, at Γ and transverse, with each degenerate set given once, and a negative one is imaginary. Stability away from Γ wasn't calculated.", "The remaining notes are on the crystal's structure and ground state.", "The gap in r²SCAN is typically 20 to 30% too narrow, by our tests."], "caution": "Some of these results are doubtful; see the notes after them.", "structure": {"cell": {"a": 10.147, "c": 8.536}, "sites": [["La", "3a", 0, 0, 0], ["Y", "9d", 0.5375, 0, 0], ["B", "3b", 0, 0, 0.5], ["B", "9e", 0.4609, 0, 0.5], ["O", "9e", 0.5962, 0, 0.5], ["O", "9e", 0.8646, 0, 0.5], ["O", "18f", 0.0061, 0.2018, 0.1731]], "relaxed_in": "r²SCAN", "starting_structure": "a calculated one from the Alexandria database"}, "values": {"static_permittivity": null, "electronic_permittivity": 3.18, "ionic_permittivity": null, "refractive_index": 1.78, "principal_refractive_indices": [1.73, 1.81, 1.81], "birefringence": 0.08, "reflectance_below_the_gap": 0.079, "electronic_polarisability_Å3_per_formula_unit": 25.5, "static_permittivity_tensor": null, "electronic_permittivity_tensor": [[3.28, 0, 0], [0, 3.28, 0], [0, 0, 2.99]], "born_charges_e": [{"site": "La", "mean": 4.07, "tensor": [[4.06, 0, 0], [0, 4.06, 0], [0, 0, 4.08]]}, {"site": "Y", "mean": 3.83, "tensor": [[3.7, 0, 0], [0, 3.75, 0.11], [0, 0.06, 4.05]]}, {"site": "B1", "mean": 2.3, "tensor": [[3.15, 0, 0], [0, 3.15, 0], [0, 0, 0.62]]}, {"site": "B2", "mean": 2.23, "tensor": [[2.86, 0, 0], [0, 3.18, 0.11], [0, 0.03, 0.63]]}, {"site": "O1", "mean": -2.03, "tensor": [[-2.84, 0, 0], [0, -1.7, -0.31], [0, -0.36, -1.56]]}, {"site": "O2", "mean": -2.04, "tensor": [[-2.95, 0, 0], [0, -1.59, -0.45], [0, -0.46, -1.57]]}, {"site": "O3", "mean": -2.06, "tensor": [[-2.82, 0, -0.19], [0.02, -1.79, -0.56], [-0.12, -0.57, -1.56]]}], "infrared_active_frequencies_cm-1": [-41, 25, 106, 113, 126, 136, 161, 176, 179, 191, 206, 247, 254, 297, 313, 332, 341, 347, 387, 575, 616, 621, 644, 721, 740, 742, 953, 1237, 1248, 1255, 1276], "permittivity_that_each_adds": null, "other_optical_frequencies_cm-1": [126, 250, 410, 614, 952, 975, 1265], "highest_polar_longitudinal_frequency_cm-1": 1392}, "ground_state": {"method": "r²SCAN", "program": "dft", "energy_above_hull_meV_per_atom": 45, "magnetic_order": "none"}, "notes_on_the_results": {"notes": ["The static permittivity is too unsure to count as a result. A vibration at Γ is imaginary, at 41i cm⁻¹, so in r²SCAN the crystal would distort, unless zero-point motion or heat holds it. The ions' response holds only at a minimum. Moving the atoms along the vibration at 41i cm⁻¹ would lower the space group to R3. From the electrons and the real vibrations alone, the static permittivity would be 16.8 in the plane of a and b and 10.4 along c, with a mean of 14.7. That leaves out a polar vibration that came out imaginary or at zero, so a real crystal's value may be far higher for a field along that vibration's dipole.", "The lowest optical vibration's kinetic energy is 42% O, 33% Y and 24% La, and the highest one's 72% B and 28% O.", "By site, the lowest vibration's kinetic energy is 33% Y, 24% La, 16% O3, 15% O1 and 12% O2."]}, "run_times": {"this_property": ["r²SCAN DFPT Γ-point phonons, permittivity and Born charges with their ground state (20 atoms, 54 k-points, further k-points of its own for the field's response): 49 s on 16 vCPUs (Intel Xeon)."]}}